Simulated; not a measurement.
{"formula": "C9H20LiN3O2S", "space_group": "P-1", "property": "band gap", "method": {"name": "HSE06, without phonons or spin–orbit coupling, but for the values that name the coupling", "program": "dft", "known_error": "In our tests on crystals of molecules or rare-gas atoms, HSE06's gap was 2 to 4.6 eV narrower than our G₀W₀'s and 3.8 narrower than one measured band gap, though 0.3 above one edge of absorption."}, "notes": ["HSE06's band edges were sought on its k-mesh, at points where the ground state's bands lie at or near their edges, and where its own levels pointed to a narrower gap. So a place that symmetry doesn't fix is usually taken from those bands, and is only rough.", "Coordinates of k are in the reciprocal axes of the conventional cell."], "structure": {"cell": {"a": 8.517, "b": 8.586, "c": 10.638, "alpha": 84.73, "beta": 70.01, "gamma": 61.88}, "sites": [["Li", "2i", 0.0206, 0.3205, 0.3358], ["C", "2i", 0.1151, 0.8104, 0.8326], ["C", "2i", 0.1522, 0.9591, 0.2149], ["C", "2i", 0.1774, 0.5237, 0.1345], ["C", "2i", 0.1871, 0.1958, 0.563], ["C", "2i", 0.1893, 0.1796, 0.068], ["C", "2i", 0.2853, 0.1684, 0.6483], ["C", "2i", 0.3357, 0.2036, 0.1028], ["C", "2i", 0.3758, 0.354, 0.2605], ["C", "2i", 0.4205, 0.7364, 0.4501], ["O", "2i", 0.2271, 0.4898, 0.631], ["O", "2i", 0.3691, 0.3123, 0.7993], ["N", "2i", 0.0622, 0.1451, 0.1871], ["N", "2i", 0.0993, 0.2226, 0.492], ["N", "2i", 0.2443, 0.3587, 0.1995], ["H", "2i", 0.0629, 0.9374, 0.3088], ["H", "2i", 0.0715, 0.5356, 0.0936], ["H", "2i", 0.0924, 0.8881, 0.9199], ["H", "2i", 0.1109, 0.6352, 0.2089], ["H", "2i", 0.1045, 0.2997, 0.0284], ["H", "2i", 0.1876, 0.6697, 0.8463], ["H", "2i", 0.1758, 0.8714, 0.1336], ["H", "2i", 0.2061, 0.8392, 0.7438], ["H", "2i", 0.2891, 0.9212, 0.2238], ["H", "2i", 0.2596, 0.0729, -0.0127], ["H", "2i", 0.2949, 0.5305, 0.0524], ["H", "2i", 0.3016, 0.4643, 0.3376], ["H", "2i", 0.3341, 0.0481, 0.6982], ["H", "2i", 0.3217, 0.871, 0.4386], ["H", "2i", 0.3774, 0.6421, 0.4317], ["H", "2i", 0.4142, 0.0871, 0.1494], ["H", "2i", 0.4273, 0.2308, 0.3087], ["H", "2i", 0.4375, 0.2156, 0.0105], ["H", "2i", 0.4304, 0.7262, 0.5502], ["H", "2i", 0.4971, 0.364, 0.1859], ["S", "2i", 0.3511, 0.3185, 0.6678]], "relaxed_in": "r²SCAN+rVV10", "starting_structure": "a measured one from the Crystallography Open Database"}, "values": {"band_gap_eV": 5.2, "gap_type": "indirect, but nearly direct", "valence_top_at": "zone-boundary point k = (0.5, 0.5, 0)", "conduction_bottom_at": "near k = (0.3, 0.44, 0.32)", "least_direct_gap_eV": 5.23, "least_direct_gap_at": "near k = (0.4, 0.53, 0.08)", "band_gap_with_spin_orbit_eV": 5.2}, "ground_state": {"method": "r²SCAN+rVV10", "program": "dft", "energy_above_hull_meV_per_atom": 196, "band_gap_eV": 4.24, "magnetic_order": "none"}, "notes_on_the_results": {"notes": ["At their nearest, the two edges' k-points lie 0.30 Å⁻¹ apart.", "Spin–orbit coupling doesn't change the gap in r²SCAN on this structure, and so is taken not to change HSE06's.", "The remaining notes are on the crystal's structure and ground state.", "Its volume ends 5% smaller than in the measured structure from which it began. The calculation leaves out thermal and zero-point expansion."]}, "run_times": {"this_property": ["HSE06 single point with band energies (72 atoms, 12 k-points, bands at 8 k-points): 34 s on 32 vCPUs (Intel Xeon).", "r²SCAN single point, 2 runs (72 atoms): 14 s (18 k-points) and 34 s (75 k-points) on 16 vCPUs (Intel Xeon).", "r²SCAN single point with band energies, 3 runs (72 atoms, 18 k-points): from 19 s (bands at 15 k-points) to 53 s (bands at 98 k-points) on 16 vCPUs, summing to 1.7 min.", "r²SCAN+SOC single point with band energies (72 atoms, 18 k-points, with a search for the band edges over many further k-points): 45 s on 16 vCPUs (Intel Xeon).", "Together these used 71 vCPU-minutes.", "Of these, the runs added for a study of the band edges with spin–orbit coupling (methods run: r²SCAN, r²SCAN+SOC) used 53 vCPU-minutes.", "A calculation may also rest on runs that weren't added for it."]}}